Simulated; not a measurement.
{"formula": "CoPdPt4", "space_group": "P4/mmm", "property": "relaxed structure and formation energy", "method": {"name": "r²SCAN", "program": "dft", "known_error": "On magnetic metals in our tests, it missed measured formation enthalpies by 0.08 eV per atom and volumes by 2% on average. Its competing phases and elements may have used any of our builds. Put on one zero, their energies agreed within 0.13 meV per atom in nine of ten, but about one magnetic run in fifty ended in another state."}, "notes": ["A learned potential took the relaxation's first steps, and DFT finished it. No distortion of lower symmetry was looked for, except any that an order of spins or orbitals brings, so the crystal may be unstable against one.", "The values with spin–orbit coupling rest on a further run, with no atom moved and the spins started along c. All the others leave it out.", "The hull is built from a list of measured and predicted phases of these elements, in the same method. Most of those were relaxed by a learned potential and then loosely by DFT, which in a few left the potential's cell as it was.", "In our tests the cohesive energies of 22 transition metals missed by 0.4 eV per atom on average, and a compound carries its elements' errors in proportion.", "The states at the Fermi level are averaged over about 0.1 eV.", "A label such as Pt1 counts that element's sites, in the structure's order.", "The formation energy is relative to ferromagnetic fcc Co (lower in r²SCAN than its usual form), fcc Pd (ferromagnetic in r²SCAN, unlike the real metal; the moments lower that metal by about 10 meV per Pd atom) and fcc Pt.", "Our list of phases has no other structure of this formula, so none was compared.", "r²SCAN puts the magnetic metals Cr, Fe and Co too low in energy beside many of their compounds, so one that has been made can seem unstable, most of all where that element is among its competing phases. In our tests, the formation energies of CoSb, Co₂P, Zr₂Co, HfCo₂, FeGe, FeSi and Cr₃Si lay about 0.1 to 0.2 eV per atom above measured ones, but those of Pt's alloys with Cr or Fe (CrPt₃, FePt, FePt₃ and Fe₃Pt) lay about as far below.", "r²SCAN can give a metal moments that are too large, or that the real one lacks, and can choose the wrong order."], "structure": {"cell": {"a": 2.729, "c": 11.747}, "sites": [["Co", "1a", 0, 0, 0], ["Pd", "1d", 0.5, 0.5, 0.5], ["Pt", "2g", 0, 0, 0.3284], ["Pt", "2h", 0.5, 0.5, 0.152]], "relaxed_in": "r²SCAN", "before_relaxation": {"source": "a calculated one from the Alexandria database", "space_group": "P4/mmm", "cell": {"a": 2.748, "c": 11.821}, "sites": [["Co", "1a", 0, 0, 0], ["Pd", "1d", 0.5, 0.5, 0.5], ["Pt", "2g", 0, 0, 0.3273], ["Pt", "2h", 0.5, 0.5, 0.1512]]}}, "values": {"formation_energy_eV_per_atom": -0.081, "energy_above_hull_meV_per_atom": 29, "cohesive_energy_eV_per_atom": 5.34, "band_gap_eV": 0.0, "states_at_fermi_level_per_eV_per_atom": 1.07, "unenhanced_sommerfeld_coefficient_mJ_per_K2_per_mol_of_atoms": 2.51, "density_g_per_cm3": 17.95, "volume_Å3_per_atom": 14.58, "magnetic_order": "ferromagnetic", "kind_of_order_is_decided_in_this_method": true, "net_moment_μB_per_formula_unit": 3.69, "formation_energy_with_spin_orbit_eV_per_atom": -0.074, "band_gap_with_spin_orbit_eV": 0.0, "states_at_fermi_level_with_spin_orbit_per_eV_per_atom": 1.2, "dimensions_of_bonding": 3, "is_polar": false, "nearest_neighbours_Å": {"Co–Pt": 2.63, "Pd–Pd": 2.73, "Pt–Pt": 2.73}, "neighbours": {"Co": "8 Pt at 2.63 Å and 4 Co at 2.73 Å [cuboctahedron]", "Pd": "4 Pd at 2.73 Å and 8 Pt at 2.79 Å [cuboctahedron]", "Pt1": "8 Pt (4 at 2.73 and 4 at 2.83 Å) and 4 Pd at 2.79 Å [cuboctahedron]", "Pt2": "4 Co at 2.63 Å and 8 Pt (4 at 2.73 and 4 at 2.83 Å) [cuboctahedron]"}, "lowest_mixture_of_other_formulas": [{"formula": "Co2PdPt9", "space_group": "P4/mmm", "share_of_atoms": 0.5, "formation_energy_eV_per_atom": -0.113, "structure_is_from": "Alexandria"}, {"formula": "CoPd2Pt5", "space_group": "I4/mmm", "share_of_atoms": 0.333, "formation_energy_eV_per_atom": -0.096, "structure_is_by_analogy": true}, {"formula": "CoPdPt2", "space_group": "P4/mmm", "share_of_atoms": 0.167, "formation_energy_eV_per_atom": -0.133, "structure_is_by_analogy": true}], "energy_above_that_mixture_meV_per_atom": 29}, "run_times": {"relaxation_and_ground_state": ["The learned potential PET-OMat, first guess at the structure, which DFT may not use (6 atoms): 8 s on 4 vCPUs (AMD EPYC).", "r²SCAN single point, 15 runs: from 10 s (6 atoms, 98 k-points, spin-polarised) to 38 s (12 atoms, 200 k-points, spin-polarised, light settings) on 4 vCPUs (AMD EPYC), summing to 5.5 min.", "r²SCAN single point, 5 runs (spin-polarised): from 22 s (12 atoms, 648 k-points) to 65 s (24 atoms, 324 k-points) on 16 vCPUs (AMD EPYC), summing to 3.4 min.", "r²SCAN relaxation (6 atoms, 484 k-points, spin-polarised, 5 steps): 12 s on 16 vCPUs (AMD EPYC).", "r²SCAN single point with band energies (6 atoms, 1,296 k-points, bands at 241 k-points, spin-polarised): 22 s on 16 vCPUs (AMD EPYC).", "r²SCAN single point with density of states (6 atoms, 363 k-points, 2,904-point k-mesh for the density of states, spin-polarised): 13 s on 16 vCPUs (AMD EPYC).", "r²SCAN+SOC single point with density of states (6 atoms, 363 k-points, 2,904-point k-mesh for the density of states): 26 s on 16 vCPUs (AMD EPYC).", "Together these used 96 vCPU-minutes."]}}